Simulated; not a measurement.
{"material": "amorphous Y₂O₃", "defect": "interstitial F", "method": "These results are calculated by density functional theory, in the hybrid HSE06 unless a key names another functional. The film is modelled by 6 periodic cells, with no surface, which were chosen from 12 for a low energy and a wide gap. First the learned potential PET-MAD-S 1.6 quenched them from the melt at about 600 K/ps, with springs to keep hot anions from pairing. r²SCAN then aged each by keeping whichever of over 100 local disturbances lowered it, and r²SCAN+rVV10 relaxed it to zero stress. Plain r²SCAN then relaxed its atoms once more. Each site is a random hollow of a cell. The film only relaxes about the defect, and isn't melted or annealed with it, so an impurity that was there during growth may be bonded otherwise. The search can move the defect by a bond or more, and to another place at each charge. Our plane-wave PAW DFT code relaxed each charge at fixed volume and spin, first in r²SCAN (500 eV) from distorted starts and from the neighbouring charges' structures, and then in HSE06 (450 eV) from the best of those, at the k-point (¼, ¼, ¼), with Γ too for the band edges. Spin–orbit coupling and zero-point motion are left out. Charged cells have Kumagai and Oba's correction, and vertical levels that of Gake et al., both in our own code, with the film's dielectric constants from perturbation theory in r²SCAN, at Γ in one to three of its cells.", "known_error": "In our tests, mostly on vacancies, H and main-group guests in oxides and nitrides, a site's thermodynamic level in HSE06 moved by 0.05 eV in VASP at the same structures (root mean square), by 0.2 in a cell four times as large, and by 0.2 with 60% more starts, which moved a mean of six sites by 0.1. Most hardly moved, and a few by 1 eV or more. Those starts moved HSE06's vertical levels by 0.4 eV, and formation energies in both HSE06 and r²SCAN by 0.2, apart from two sites in Si₃N₄. Where we compared them, HSE06's gaps of such cells lay from about 1.5 eV under measured ones (SiO₂ and AlN) to about 1 over (Nb₂O₅), so whether a level near an edge is in a real film's gap isn't settled.", "check_against_measurements": "In HSE06, eleven vertical levels in amorphous oxides were 0.9 eV from measured absorption, photoemission and detrapping energies (root mean square), which misses our bar of 0.6, though an absorption also has the attraction that these leave out. The error in a change was 1.2 eV, against 2.1 for predicting none. HSE06's thermodynamic levels in two silicate glasses failed against redox potentials in melts: under 80% of pairs were in order, and changes were worse than predicting none. A melt compensates each charge and these cells don't, and the errors follow the defect's charge, by about 1 eV for each unit.", "definitions": "A level is the Fermi level at which two relaxed charges are equal in energy, whatever barrier lies between them. A vertical level keeps the atoms of its first charge, and has no attraction between electron and hole. Each method's edges are its own highest filled and lowest empty levels of the same cell with nothing added. They can be tail states, and they and the film's own traps can lie on the miscoordinated atoms that a fast quench leaves. U is the level at which a charge gains an electron less that at which it loses one. It is given only at sites where every carrier is on or beside the defect, so its mean needn't be the difference of the mean levels. A carrier counts as spread if under about half of it lies in a sphere of 15 atoms' volume. So small a cell can't hold a shallow, hydrogen-like state. A state with no unpaired electron is spin-restricted. Each method has its own state of each charge, which is the lowest that it found, except that one with a spread carrier has to be 0.7 eV lower to count, and one with a carrier trapped elsewhere 0.5 eV. Charges that weren't tried can be lower, as the film itself can trap further carriers. A bond is any contact within 0.45 Å of the covalent radii's sum that no third atom bridges at over 80°. Formation energies have the Fermi level at the method's own valence edge, and exchange atoms with F₂ molecules. They leave out what the glass itself gained, where undoing the defect shows a gain. An atom's spin or share is that in its Voronoi cell.", "charges_tried": ["0", "−1"], "site": "4 of 6", "place_angstrom": [8.02, 0.0, 3.91], "the_host_cells_atoms_by_number_of_bonds_in_r2scan": {"O": {"3": 7, "4": 48, "5": 8}, "Y": {"5": 6, "6": 29, "7": 7}}, "structure_before_relaxing_made_from_the_r2scan_host": {"lattice_angstrom": [[11.594, -0.158, -0.03], [-0.158, 11.712, -0.091], [-0.03, -0.091, 11.628]], "positions_angstrom": {"O1": [4.39, 6.68, 3.9], "O2": [10.88, 5.79, 2.07], "O3": [1.93, 5.05, 7.48], "O4": [9.68, 0.1, 11.37], "O5": [0.72, 8.98, 9.62], "O6": [5.37, 1.79, 9.56], "O7": [0.29, 10.9, 3.52], "O8": [0.18, 8.76, 1.19], "O9": [7.73, 2.77, 11.01], "O10": [10.01, 2.57, 5.03], "O11": [1.14, 5.57, 4.32], "O12": [6.66, 1.87, 1.87], "O13": [0.48, 2.6, 2.66], "O14": [7.68, 0.02, 6.76], "O15": [8.54, 6.79, 9.41], "O16": [3.58, 3.66, 2.06], "O17": [2.38, 5.71, 10.26], "O18": [1.54, 11.53, 9.18], "O19": [6.56, 8.72, 9.88], "O20": [8.72, 8.84, 0.97], "O21": [1.76, 1.7, 5.58], "O22": [1.97, 10.77, 6.44], "O23": [4.76, 10.24, 6.23], "O24": [10.82, 11.15, 5.95], "O25": [6.28, 10.77, 0.53], "O26": [9.21, 3.2, 2.23], "O27": [9.63, 9.56, 9.36], "O28": [0.84, 0.33, 0.73], "O29": [6.23, 0.5, 4.26], "O30": [7.48, 0.05, 9.66], "O31": [5.68, 4.64, 11.5], "O32": [7.42, 6.74, 3.65], "O33": [5.56, 7.8, 0.81], "O34": [5.82, 6.02, 9.13], "O35": [4.19, 10.88, 9.27], "O36": [10.77, 8.25, 3.87], "O37": [3.43, 8.11, 9.63], "O38": [5.31, 9.52, 3.33], "O39": [3.22, 0.29, 3.03], "O40": [2.27, 8.83, 3.68], "O41": [8.28, 9.53, 3.79], "O42": [7.39, 3.72, 4.83], "O43": [11.19, 6.35, 10.61], "O44": [7.76, 6.03, 6.47], "O45": [10.81, 8.04, 6.69], "O46": [4.17, 4.03, 8.59], "O47": [10.67, 3.0, 10.52], "O48": [2.32, 2.97, 11.19], "O49": [10.62, 0.36, 8.65], "O50": [9.75, 0.49, 2.88], "O51": [7.94, 8.93, 6.53], "O52": [10.19, 5.5, 5.2], "O53": [8.29, 3.45, 8.44], "O54": [8.42, 5.64, 0.22], "O55": [2.51, 6.45, 1.53], "O56": [10.79, 5.18, 8.13], "O57": [5.07, 7.06, 6.66], "O58": [4.27, 4.22, 5.29], "O59": [1.73, 2.42, 8.47], "O60": [4.15, 0.89, 0.37], "O61": [2.11, 7.94, 6.68], "O62": [3.02, 9.3, 0.65], "O63": [4.23, 1.31, 7.05], "Y64": [3.68, 6.21, 8.37], "Y65": [5.33, 0.02, 2.38], "Y66": [9.11, 1.6, 9.6], "Y67": [3.55, 0.23, 5.35], "Y68": [3.92, 8.02, 2.21], "Y69": [0.77, 7.26, 2.89], "Y70": [1.0, 4.16, 9.49], "Y71": [9.22, 10.59, 7.34], "Y72": [4.72, 9.48, 10.86], "Y73": [3.13, 3.23, 6.86], "Y74": [3.54, 4.79, 0.21], "Y75": [6.14, 3.82, 9.36], "Y76": [6.92, 7.51, 7.88], "Y77": [3.85, 8.34, 5.41], "Y78": [7.03, 8.42, 2.4], "Y79": [6.1, 5.54, 5.08], "Y80": [0.47, 6.19, 6.41], "Y81": [2.49, 9.68, 8.36], "Y82": [11.37, 10.82, 10.29], "Y83": [10.52, 1.73, 1.11], "Y84": [9.99, 10.01, 2.58], "Y85": [6.73, 6.69, 10.93], "Y86": [9.45, 4.77, 9.9], "Y87": [1.67, 7.62, 11.09], "Y88": [0.85, 0.73, 7.45], "Y89": [3.23, 1.34, 9.87], "Y90": [10.04, 7.06, 0.66], "Y91": [11.47, 1.03, 4.34], "Y92": [8.06, 10.09, 10.83], "Y93": [10.78, 4.19, 3.5], "Y94": [8.01, 1.88, 3.8], "Y95": [0.48, 9.55, 5.36], "Y96": [1.67, 10.49, 1.93], "Y97": [2.44, 1.93, 1.51], "Y98": [6.29, 1.05, 11.37], "Y99": [8.94, 4.13, 6.38], "Y100": [6.71, 10.37, 5.14], "Y101": [7.39, 3.91, 1.21], "Y102": [3.11, 4.91, 3.69], "Y103": [10.52, 7.62, 8.84], "Y104": [9.03, 7.47, 5.1], "Y105": [5.82, 0.15, 8.03], "F106": [8.02, 0.0, 3.91]}}, "gap_in_hse06_ev": 5.15, "gap_in_r2scan_ev": 4.18, "levels": [{"charges": "0/−1", "above_valence_edge_in_hse06_ev": 0.79, "below_conduction_edge_in_hse06_ev": 4.36, "above_valence_edge_in_r2scan_ev": 0.08, "notes_on_hse06": ["Here the spin changes on the atoms beside the F, and hardly on the F itself."]}], "vertical_levels": [{"from_charge": "0", "to_charge": "−1", "above_valence_edge_in_hse06_ev": 2.76, "below_conduction_edge_in_hse06_ev": 2.39}], "states_in_hse06": [{"charge": "0", "unpaired_electrons": 1, "carriers": "on or beside the defect", "lowest_of_the_charges_tried_at_fermi_levels": "below 0.79 eV", "formation_energy_in_hse06_ev": -1.43, "formation_energy_in_r2scan_ev": -1.82, "bonds_of_the_added_F": "Y at 2.27, Y at 2.29, Y at 2.29 Å", "atoms_with_most_spin": [{"atom": "O29", "spin": 0.77, "from_the_added_atom_angstrom": 2.3, "bonds": "Y at 2.34, Y at 2.37, Y at 2.43, Y at 2.90 Å"}, {"atom": "O63", "spin": 0.18, "from_the_added_atom_angstrom": 4.8, "bonds": "Y at 2.12, Y at 2.17, Y at 2.23 Å"}], "other_minima": [{"uncorrected_energy_over_this_in_hse06_ev": 0.21, "unpaired_electrons": 1}], "unpaired_electrons_tried_in_either_method": [1], "starts": {"HSE06": 2, "r²SCAN": 19}, "largest_force_ev_per_angstrom": 0.046, "relaxed_positions_of_atoms_that_moved_over_0.15_angstrom": {"O29": [5.66, 0.67, 4.63], "O41": [8.33, 9.32, 3.91], "O46": [4.34, 4.11, 8.32], "O50": [9.89, 0.5, 2.83], "O59": [1.88, 2.35, 8.46], "O63": [4.41, 1.3, 6.76], "Y67": [3.47, 0.13, 5.26], "Y89": [3.18, 1.24, 9.99], "F106": [7.38, -0.19, 3.33]}}, {"charge": "−1", "unpaired_electrons": 0, "lowest_of_the_charges_tried_at_fermi_levels": "above 0.79 eV", "formation_energy_in_hse06_ev": -0.64, "formation_energy_in_r2scan_ev": -1.74, "correction_included_in_hse06_ev": 0.03, "bonds_of_the_added_F": "Y at 2.31, Y at 2.31, Y at 2.33 Å", "other_minima": [{"uncorrected_energy_over_this_in_hse06_ev": 0.24, "unpaired_electrons": 0}], "unpaired_electrons_tried_in_either_method": [0], "starts": {"HSE06": 2, "r²SCAN": 12}, "largest_force_ev_per_angstrom": 0.016, "relaxed_positions_of_atoms_that_moved_over_0.15_angstrom": {"O29": [5.55, 0.5, 4.55], "O41": [8.32, 9.28, 3.96], "O50": [9.92, 0.53, 2.84], "O63": [4.03, 1.22, 7.26], "Y84": [9.91, 10.01, 2.72], "F106": [7.5, -0.29, 3.19]}}]}